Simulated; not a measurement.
{"formula": "C28H8F10S4", "space_group": "P-1", "property": "Bader charges", "method": {"name": "r²SCAN+rVV10, with Bader's analysis of the density", "program": "our DFT code", "known_error": "In our tests on over 100 crystals, our DFT code's and VASP's mean charges of an element differed by 0.01 e in the median, and by about 0.3 e at most, in perchlorates, where our DFT code's match a calculation with all the electrons."}, "notes": ["Sites are numbered by element in the order of the structure's list, and are given only where an element's atoms differ by 0.05 e or more.", "A Bader charge is not an oxidation state: in a salt it's usually smaller, and in an alloy it also counts how the atoms share the space.", "Our own script averages the atoms' charges, and gives any maximum of the density on a bond between two like atoms of a non-metal or metalloid to those atoms."], "caution": "The crystal's structure or ground state is in some doubt; see the notes after the results.", "values": {"mean_charges_e": {"C": 0.18, "H": 0.09, "S": 0.26, "F": -0.67}, "charges_of_unlike_sites_e": {"C1": 0.66, "C2": 0.1, "C3": -0.19, "C4": -0.2, "C5": 0.59, "C6": -0.2, "C7": -0.21, "C8": 0.65, "C9": 0.59, "C10": 0.0, "C11": 0.02, "C12": 0.0, "C13": 0.65, "C14": 0.0}, "mean_basin_volumes_Å3": {"C": 9.5, "H": 6.1, "S": 24.2, "F": 15.1}}, "structure": {"cell": {"a": 6.278, "b": 7.502, "c": 12.456, "alpha": 88.81, "beta": 78.7, "gamma": 81.65}, "sites": [["C", "2i", 0.0066, 0.0951, 0.1859], ["C", "2i", 0.0205, 0.1739, 0.3745], ["C", "2i", 0.0577, 0.5011, 0.044], ["C", "2i", 0.0851, 0.7469, 0.5197], ["C", "2i", 0.0893, 0.8259, 0.7136], ["C", "2i", 0.1657, 0.5586, 0.2217], ["C", "2i", 0.1723, 0.6179, 0.3295], ["C", "2i", 0.222, 0.0102, 0.1682], ["C", "2i", 0.239, 0.0895, 0.3516], ["C", "2i", 0.2662, 0.418, 0.0508], ["C", "2i", 0.3063, 0.6865, 0.4824], ["C", "2i", 0.3274, 0.4509, 0.1502], ["C", "2i", 0.3384, 0.0091, 0.252], ["C", "2i", 0.3552, 0.6147, 0.3763], ["H", "2i", 0.371, 0.3352, 0.9855], ["H", "2i", 0.4304, 0.697, 0.5296], ["H", "2i", 0.4838, 0.3957, 0.1703], ["H", "2i", 0.52, 0.5665, 0.3333], ["S", "2i", 0.0612, 0.2882, 0.5812], ["S", "2i", 0.0624, 0.3787, 0.8369], ["F", "2i", 0.1064, 0.8963, 0.8943], ["F", "2i", 0.2969, 0.7446, 0.7041], ["F", "2i", 0.3164, 0.9333, 0.0723], ["F", "2i", 0.3613, 0.0821, 0.4288], ["F", "2i", 0.4542, 0.0709, 0.7635]], "relaxed_in": "r²SCAN+rVV10", "starting_structure": "a measured one from the Crystallography Open Database"}, "ground_state": {"method": "r²SCAN+rVV10", "program": "our DFT code", "energy_above_hull_meV_per_atom": 331, "magnetic_order": "none"}, "notes_on_the_results": {"notes": ["The remaining notes are on the crystal's structure and ground state.", "In our tests on crystals of molecules, so narrow a gap in r²SCAN+rVV10 was typically 25 to 40% narrower than HSE06's, which may itself be too narrow."]}, "run_times": {"this_property": ["Our DFT code, r²SCAN+rVV10 single point with Bader charges (50 atoms, 72 k-points): 41 s on 16 vCPUs (AMD EPYC)."]}}